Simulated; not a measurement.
{"material": "amorphous SiO₂/largely crystalline HfO₂ with an oxide layer of 50% Ba and 50% Bi", "family": "dipole layers between amorphous silica and largely crystalline hafnia", "design": {"dopant": "Ba", "codopant": "Bi", "share": 50}, "added_cations_1e14_per_cm2": {"Ba": 3.63, "Bi": 3.63}, "method": "Learned potentials made this structure. NEP89 quenched the two films, and PET-MAD relaxed them, and then, with every mass set to 25 u, melted the middle of the stack at 5000 K, held it at 3200 K for 4.5 ps, cooled it to 1400 K in 9 ps and then to 100 K, and relaxed it. r²SCAN at 500 eV (PAW, Γ point, dipole correction) then relaxed it for up to 12 steps, towards 0.12 eV/Å. Atoms tagged 0 stayed where the potentials put them, and those tagged 2 moved as one body. The undoped stacks' and crystalline oxides' values were calculated beforehand in the DFT code, with the same PAW files. A threshold shift is the vacuum step of a blank, which is the same stack with a layer of HfO₂, less this stack's.", "check_against_measurements": "This method missed its check: for six elements, differences between mean shifts were 0.32 V off, where 0.25 was allowed and predicting no change gives 0.44. That supports a large change's direction, and not its size. The other quantities are unchecked. No measured shift was compared for Ba. No measured shift was compared for Bi.", "limits": "There is no silicon channel, gate metal or fixed charge, and the layer was put at the interface by hand. The potentials have no explicit long-range electrostatics. PET-MAD's energies favour large dipoles more than r²SCAN's do, so it probably exaggerates differences between layers. The slab's free faces can set its gap. The melt's height is fixed by an assumed volume for each oxide, which the added thickness mostly repeats.", "note": "This is one small glass. Its step scatters from glass to glass by 0.6 to 1.2 V, depending on the layer, so only the mean of many is a prediction. A state's shares are as the DFT code divides it among the atoms, and another division would give other shares.", "zero_of_the_shifts": "The blank only adds HfO₂ to HfO₂, which should shift nothing, yet its vacuum step lies 0.26 ± 0.05 V from that of the stack with no layer, for an unknown cause. So the zero of these shifts is unsure by about that much, and those from the blank were mostly more negative than the measured ones.", "threshold_shift_of_all_cells_V": {"mean": -1.156, "standard_error": 0.077, "cells": 127, "mean_from_the_stack_with_no_layer": -0.893}, "r2SCAN": {"vacuum_step_hafnia_less_silica_eV": 0.915, "slab_gap_eV": 2.663, "highest_filled_state_shares": {"O": 0.75, "Si": 0.0, "Hf": 0.05, "Bi": 0.19, "Ba": 0.01}, "lowest_empty_state_shares": {"O": 0.68, "Si": 0.19, "Hf": 0.0, "Bi": 0.05, "Ba": 0.08}, "threshold_shift_V": -2.254, "largest_force_left_eV_per_angstrom": 0.116, "dopants": {"Ba": {"effective_coordination_number": 5.49, "oxygen_bond_angstrom": 2.675, "share_of_its_oxygens_on_Si": 0.61, "share_of_its_oxygens_on_Hf": 0.61}, "Bi": {"effective_coordination_number": 4.25, "oxygen_bond_angstrom": 2.223, "share_of_its_oxygens_on_Si": 0.39, "share_of_its_oxygens_on_Hf": 0.67}}, "Si_O_Si_bridges": 42, "oxygens_on_one_Si": 12, "O_O_bonds": 0}, "structure_from_the_learned_potentials": {"cell_angstrom": [10.5, 10.5, 30.0], "elements": "O Si O O O O Si O O O Si O O O Si O O Si O Si O Si O O O Si O Si Si O Si Si O O O O Si O O O O O Si O O O O O Si Si Si Si O O O O O O O O Si O O Si Si Si O O Si O Si O Hf O O O Hf Hf Hf O O O Hf Hf O O O Hf Hf O O Hf O O O O Hf O O Hf Hf Hf O O O O O O Hf O Hf O O O O O Hf O Hf Hf O Hf O Hf O O O O O O Hf O Hf O O O O O Hf Hf O O O O Bi O O O O Bi O O O O O Bi Ba Ba Ba Ba O Bi", "tags": "101011110110010110111010100010111101110000100001001010100100000101101100222222211122122112121111122112221122211121212121212121212211221212111211111111111111111111", "positions_angstrom": [[6.235, 4.552, 12.51], [9.276, 6.598, 8.927], [1.674, 10.269, 10.806], [2.996, 5.014, 5.21], [9.023, 2.987, 10.25], [8.949, 8.549, 11.761], [10.32, 6.278, 14.188], [10.351, 0.073, 12.768], [1.563, 6.036, 6.941], [8.834, 6.304, 10.434], [1.073, 0.771, 11.974], [9.256, 2.443, 7.494], [2.486, 1.594, 8.934], [7.783, 10.166, 13.468], [8.118, 1.306, 7.383], [8.507, 0.49, 10.987], [4.155, 6.177, 12.243], [5.619, 5.34, 8.481], [4.013, 0.795, 11.097], [2.938, 0.407, 9.956], [10.124, 4.873, 14.991], [3.418, 9.474, 7.464], [9.24, 6.438, 17.219], [8.483, 7.932, 8.408], [4.511, 2.628, 12.804], [4.455, 5.193, 5.912], [5.246, 6.572, 5.55], [1.819, 4.564, 6.277], [6.13, 2.956, 12.605], [4.248, 5.209, 7.57], [3.906, 1.108, 12.686], [0.144, 3.411, 10.374], [7.909, 8.564, 16.247], [0.631, 4.706, 11.133], [0.328, 7.123, 8.873], [6.765, 6.953, 11.878], [8.839, 10.083, 12.278], [10.168, 7.595, 15.111], [0.644, 3.569, 8.781], [4.739, 2.2, 7.627], [10.146, 8.079, 6.499], [4.772, 8.794, 6.888], [8.388, 7.028, 11.82], [6.522, 4.073, 7.962], [7.016, 1.912, 6.349], [3.622, 9.763, 9.066], [6.17, 6.789, 8.008], [6.649, 2.301, 11.215], [5.922, 2.996, 6.871], [5.887, 7.631, 6.635], [7.886, 1.807, 10.276], [8.675, 8.676, 6.983], [10.064, 2.907, 16.732], [8.685, 10.321, 7.032], [0.745, 2.122, 11.202], [0.257, 4.085, 6.174], [2.465, 3.141, 6.798], [9.147, 6.304, 13.047], [2.119, 8.528, 7.317], [7.323, 1.287, 8.798], [10.026, 3.853, 7.627], [3.101, 0.407, 6.731], [5.366, 3.873, 5.611], [5.603, 5.805, 11.674], [0.922, 7.451, 7.38], [0.497, 4.115, 16.194], [1.809, 3.402, 15.425], [9.201, 5.213, 8.028], [9.374, 7.928, 16.559], [5.437, 5.382, 10.082], [3.167, 1.871, 7.479], [7.318, 8.254, 6.145], [9.702, 2.415, 23.261], [8.347, 9.419, 24.721], [3.096, 5.915, 24.731], [8.346, 5.914, 24.722], [9.714, 5.914, 23.254], [7.045, 4.162, 24.36], [9.714, 9.416, 23.252], [9.398, 5.925, 21.021], [4.136, 9.465, 21.057], [6.519, 7.726, 19.18], [1.8, 7.664, 24.361], [7.051, 7.665, 24.352], [9.367, 9.507, 21.127], [8.288, 0.679, 22.771], [5.897, 2.417, 24.789], [0.179, 2.369, 19.329], [7.88, 7.722, 20.723], [3.038, 4.157, 22.78], [3.836, 4.641, 18.896], [1.792, 0.667, 24.368], [5.063, 9.138, 17.08], [1.105, 7.64, 18.867], [6.88, 5.883, 20.86], [6.812, 9.5, 20.877], [5.33, 9.407, 19.312], [0.644, 2.415, 24.79], [5.567, 4.162, 22.976], [5.432, 2.226, 19.251], [2.857, 4.102, 20.667], [4.462, 5.915, 23.258], [0.318, 4.162, 22.978], [5.906, 5.92, 24.781], [1.896, 2.86, 18.116], [9.452, 2.458, 21.095], [3.051, 7.667, 22.777], [5.566, 0.669, 22.976], [4.45, 2.416, 23.267], [9.359, 4.099, 19.05], [2.72, 0.588, 20.559], [4.183, 5.724, 21.131], [5.908, 9.413, 24.782], [4.044, 0.6, 19.056], [5.577, 7.666, 22.964], [4.027, 7.612, 19.032], [7.045, 0.668, 24.36], [4.198, 2.439, 20.936], [4.462, 9.417, 23.26], [0.018, 9.443, 19.368], [3.088, 2.418, 24.749], [5.464, 5.979, 19.354], [8.289, 4.156, 22.772], [8.01, 4.129, 20.65], [0.655, 5.918, 24.785], [5.872, 6.019, 17.274], [3.096, 9.418, 24.732], [1.617, 2.38, 20.762], [0.318, 0.669, 22.977], [3.037, 0.679, 22.782], [3.289, 3.861, 17.162], [4.761, 0.168, 13.671], [1.793, 4.162, 24.367], [8.338, 2.417, 24.74], [1.292, 0.526, 18.878], [0.329, 7.666, 22.968], [1.351, 5.215, 20.132], [8.302, 7.667, 22.767], [7.986, 0.672, 20.632], [10.283, 6.041, 19.065], [9.352, 0.77, 19.112], [0.654, 9.412, 24.784], [6.513, 4.094, 19.092], [10.338, 9.123, 17.145], [6.49, 0.516, 14.844], [1.493, 9.483, 20.805], [6.894, 2.376, 20.829], [9.189, 7.82, 19.272], [6.592, 0.629, 18.963], [2.841, 4.698, 13.814], [3.644, 5.323, 15.592], [1.141, 5.227, 17.198], [6.861, 2.416, 13.947], [1.358, 6.338, 13.615], [4.882, 2.706, 17.247], [2.544, 7.509, 20.611], [1.087, 0.856, 16.327], [2.535, 7.518, 16.845], [1.906, 6.783, 11.028], [7.65, 4.173, 16.77], [2.296, 1.038, 13.06], [6.012, 7.658, 16.015]]}, "structure_after_r2SCAN": {"cell_angstrom": [10.5, 10.5, 30.0], "elements": "O Si O O O O Si O O O Si O O O Si O O Si O Si O Si O O O Si O Si Si O Si Si O O O O Si O O O O O Si O O O O O Si Si Si Si O O O O O O O O Si O O Si Si Si O O Si O Si O Hf O O O Hf Hf Hf O O O Hf Hf O O O Hf Hf O O Hf O O O O Hf O O Hf Hf Hf O O O O O O Hf O Hf O O O O O Hf O Hf Hf O Hf O Hf O O O O O O Hf O Hf O O O O O Hf Hf O O O O Bi O O O O Bi O O O O O Bi Ba Ba Ba Ba O Bi", "tags": "101011110110010110111010100010111101110000100001001010100100000101101100222222211122122112121111122112221122211121212121212121212211221212111211111111111111111111", "positions_angstrom": [[5.983, 4.645, 12.511], [9.276, 6.598, 8.927], [1.593, 10.309, 10.724], [2.996, 5.014, 5.21], [9.009, 3.008, 10.225], [8.795, 8.601, 11.823], [10.18, 6.128, 13.923], [10.302, 0.083, 12.719], [1.563, 6.036, 6.941], [8.733, 6.376, 10.396], [1.004, 0.801, 11.92], [9.256, 2.443, 7.494], [2.486, 1.594, 8.934], [7.705, 10.379, 13.546], [8.118, 1.306, 7.383], [8.446, 0.537, 11.012], [3.971, 6.334, 12.0], [5.619, 5.34, 8.481], [4.0, 0.689, 11.12], [2.931, 0.406, 9.958], [9.99, 4.678, 14.62], [3.418, 9.474, 7.464], [9.076, 6.398, 16.655], [8.483, 7.932, 8.408], [4.438, 2.596, 12.738], [4.455, 5.193, 5.912], [5.246, 6.572, 5.55], [1.819, 4.564, 6.277], [6.059, 3.026, 12.618], [4.248, 5.209, 7.57], [3.886, 1.06, 12.707], [0.107, 3.479, 10.373], [7.723, 8.405, 15.583], [0.554, 4.833, 11.045], [0.328, 7.123, 8.873], [6.597, 7.038, 11.771], [8.701, 10.158, 12.358], [10.165, 7.542, 14.715], [0.644, 3.569, 8.781], [4.739, 2.2, 7.627], [10.146, 8.079, 6.499], [4.772, 8.794, 6.888], [8.218, 7.093, 11.766], [6.522, 4.073, 7.962], [7.016, 1.912, 6.349], [3.622, 9.763, 9.066], [6.17, 6.789, 8.008], [6.612, 2.432, 11.187], [5.922, 2.996, 6.871], [5.887, 7.631, 6.635], [7.842, 1.852, 10.299], [8.675, 8.676, 6.983], [9.997, 2.731, 16.313], [8.685, 10.321, 7.032], [0.752, 2.217, 11.226], [0.257, 4.085, 6.174], [2.465, 3.141, 6.798], [8.885, 6.21, 12.927], [2.119, 8.528, 7.317], [7.323, 1.287, 8.798], [10.026, 3.853, 7.627], [3.101, 0.407, 6.731], [5.366, 3.873, 5.611], [5.448, 5.878, 11.604], [0.922, 7.451, 7.38], [0.47, 3.92, 15.772], [1.675, 3.273, 14.796], [9.201, 5.213, 8.028], [9.193, 7.904, 16.045], [5.412, 5.342, 10.048], [3.167, 1.871, 7.479], [7.318, 8.254, 6.145], [9.549, 2.427, 22.57], [8.194, 9.431, 24.03], [2.944, 5.927, 24.04], [8.194, 5.926, 24.032], [9.562, 5.926, 22.563], [6.893, 4.174, 23.669], [9.562, 9.428, 22.561], [9.273, 5.912, 20.357], [3.988, 9.442, 20.328], [6.39, 7.733, 18.49], [1.647, 7.676, 23.67], [6.899, 7.677, 23.661], [9.195, 9.526, 20.449], [8.136, 0.691, 22.08], [5.744, 2.429, 24.098], [-0.002, 2.345, 18.571], [7.73, 7.745, 20.05], [2.886, 4.169, 22.089], [3.849, 4.381, 18.237], [1.639, 0.679, 23.677], [5.163, 9.318, 16.333], [0.981, 7.675, 18.146], [6.758, 5.894, 20.158], [6.65, 9.533, 20.167], [5.223, 9.433, 18.627], [0.492, 2.427, 24.1], [5.415, 4.174, 22.285], [5.317, 2.281, 18.641], [2.738, 4.104, 20.008], [4.31, 5.927, 22.568], [0.166, 4.174, 22.287], [5.754, 5.932, 24.09], [1.808, 2.806, 17.292], [9.3, 2.448, 20.379], [2.898, 7.679, 22.086], [5.414, 0.681, 22.285], [4.298, 2.428, 22.577], [9.264, 4.123, 18.392], [2.573, 0.63, 19.872], [4.063, 5.752, 20.392], [5.755, 9.425, 24.091], [3.934, 0.639, 18.392], [5.425, 7.678, 22.274], [3.924, 7.629, 18.207], [6.892, 0.68, 23.669], [4.056, 2.423, 20.309], [4.309, 9.429, 22.569], [-0.123, 9.45, 18.73], [2.935, 2.43, 24.058], [5.354, 5.974, 18.663], [8.136, 4.168, 22.081], [7.901, 4.143, 19.968], [0.502, 5.93, 24.094], [5.708, 5.996, 16.571], [2.943, 9.43, 24.042], [1.484, 2.424, 19.979], [0.166, 0.681, 22.286], [2.885, 0.691, 22.091], [3.313, 3.708, 16.453], [4.659, 0.169, 13.77], [1.641, 4.174, 23.676], [8.186, 2.429, 24.049], [1.166, 0.521, 18.188], [0.176, 7.678, 22.277], [1.3, 5.271, 19.457], [8.149, 7.679, 22.076], [7.855, 0.693, 19.96], [10.191, 6.038, 18.45], [9.206, 0.749, 18.433], [0.502, 9.424, 24.093], [6.441, 4.101, 18.394], [10.039, 9.193, 16.576], [6.285, 0.587, 15.17], [1.35, 9.523, 20.153], [6.737, 2.389, 20.164], [9.072, 7.817, 18.64], [6.48, 0.677, 18.238], [2.609, 4.514, 13.202], [3.539, 5.134, 14.933], [1.039, 5.174, 16.637], [6.785, 2.563, 13.944], [1.215, 6.221, 13.355], [4.892, 2.505, 16.472], [2.48, 7.59, 19.891], [0.986, 0.684, 15.663], [2.334, 7.347, 16.113], [1.751, 7.202, 11.093], [7.573, 4.16, 16.059], [2.248, 0.971, 12.994], [5.832, 7.607, 15.3]]}, "run_times": ["melt and quench of 2 cells with the learned potential PET-MAD, 64 runs (162 atoms): 2,281 to 5,493 s each on 4 vCPUs (AMD EPYC, Intel Xeon).", "r²SCAN relaxation, 128 runs (162 atoms): 98 to 1,058 s each on 16 vCPUs (AMD EPYC, Intel Xeon).", "HSE06 single point, 4 runs (162 atoms): 398 to 1,083 s each on 16 vCPUs (AMD EPYC, Intel Xeon)."]}